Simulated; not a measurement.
{"formula": "Nb3O7F", "space_group": "Cmmm", "property": "Bader charges", "method": {"name": "r²SCAN, with Bader's analysis of the density", "program": "our DFT code", "known_error": "In our tests on over 100 crystals, our DFT code's and VASP's mean charges of an element differed by 0.01 e in the median, and by about 0.3 e at most, in perchlorates, where our DFT code's match a calculation with all the electrons."}, "notes": ["Sites are numbered by element in the order of the structure's list, and are given only where an element's atoms differ by 0.05 e or more.", "A Bader charge is not an oxidation state: in a salt it's usually smaller, and in an alloy it also counts how the atoms share the space.", "Our own script averages the atoms' charges, and gives any maximum of the density on a bond between two like atoms of a non-metal or metalloid to those atoms.", "The remaining notes are on the crystal's structure and ground state.", "The gap in r²SCAN is typically 20 to 30% too narrow, by our tests."], "caution": "The crystal's structure or ground state is in some doubt; see the notes after the results.", "structure": {"cell": {"a": 3.836, "b": 20.79, "c": 3.923}, "sites": [["Nb", "2a", 0, 0, 0], ["Nb", "4i", 0, 0.184, 0], ["O", "2b", 0.5, 0, 0], ["O", "4i", 0, 0.0928, 0], ["O", "4i", 0, 0.2904, 0], ["O", "4j", 0, 0.1844, 0.5], ["F", "2d", 0, 0, 0.5]], "relaxed_in": "r²SCAN", "starting_structure": "a calculated one from the Materials Project"}, "values": {"mean_charges_e": {"Nb": 2.94, "O": -1.16, "F": -0.72}, "charges_of_unlike_sites_e": {"Nb1": 2.99, "Nb2": 2.91, "O1": -1.13, "O2": -1.13, "O3": -1.22, "O4": -1.14}, "mean_basin_volumes_Å3": {"Nb": 9.2, "O": 15.7, "F": 13.7}}, "ground_state": {"method": "r²SCAN", "program": "our DFT code", "energy_above_hull_meV_per_atom": 76, "magnetic_order": "none"}, "notes_on_the_results": {"notes": ["The basins leave out 3% of the cell, where the density is under 0.001 electrons per bohr³.", "The remaining notes are on the crystal's structure and ground state.", "Another structure of this formula, one built by analogy with a form of Np₃O₇F, in space group Cm, lies 75 meV per atom below the crystal."]}, "run_times": {"this_property": ["Our DFT code, r²SCAN single point with Bader charges (11 atoms, 240 k-points): 25 s on 4 vCPUs (Intel Xeon)."]}}